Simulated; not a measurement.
{"property": "hyperfine couplings of a paramagnetic defect, as ESR and ENDOR would see them", "host": "wurtzite AlN", "formula": "AlN", "defect": "Ge on a site of Al next to an interstitial H", "symbol": "Ge_Al–H_i", "charge": 1, "spin_S": "1/2", "method": "Every coupling is calculated by DFT, and not measured, in the plane-wave PAW program VASP 6.6.1 (a patched build), with the tensors as in Szász, Hornos, Marsman and Gali (Phys. Rev. B 88, 075202). Each is under its method's name: the screened hybrid HSE06; DD-PBE0, an unscreened hybrid with a share of 1/ε∞ = 0.236 of exact exchange (with ε∞ from r²SCAN in our DFT code); the meta-GGA r²SCAN; or the GGA PBEsol. With less exact exchange a trapped carrier tends to spread further. The cell has 160 sites, on r²SCAN's lattice from our DFT code, with the Γ point alone, a cutoff of 400 eV and the PAW files Al_GW, Ge_d_GW, H and N. The starting structure and the spin came from an earlier search over sites, shapes and spins, in r²SCAN and HSE06 in our DFT code. HSE06 relaxed it at that spin, aiming at forces under 0.05 eV/Å. Each method was then made self-consistent at that one structure and spin, from HSE06's orbitals. To show the one k-point's error, which is probably smaller in the hybrids, PBEsol was also run on a 2×2×2 Monkhorst–Pack mesh. The contact term includes VASP's perturbative term for the core's polarisation at N, which VASP finds with a GGA's potential in every method. It leaves out the frozen core's polarisation at Al and Ge. The calculation is scalar-relativistic, with no spin–orbit coupling, and so has no g shift and no orbital term. It has no vibrations either. Nuclear spins, moments and abundances are from EasySpin's table, after Stone (IAEA INDC(NDS)-0658 and 0650).", "lab_check": "For nuclei other than transition-metal guests' own, the method passed its check against 73 measured couplings of 45 centres: HSE06's median error in a coupling's size was 7%, with 65 within 30%. DD-PBE0's was 7%, r²SCAN's 10% and PBEsol's 19%. HSE06's median error in 16 measured quadrupole couplings' sizes was 8%, and 58 of 71 centres had the point group of their source's model. Signs weren't checked, and many of the measured values were read from abstracts or from others' tables. Another 8 measured centres have no finished calculation.", "known_error": "In tests in HSE06 on a few centres, the largest coupling of the atom with the most spin changed by up to 7% in a cell twice as large (5 centres, in SiC, AlN, Si₃N₄ and HfO₂), by up to 3% with a higher cutoff and finer grids (9 centres), and by under 1% when relaxed further (10). In the first two of those tests, weaker couplings changed by up to 11% and 6%. All of those were at the Γ point. For five more centres in smaller cells of InGaZnO₄, In₂O₃ and ZnO, three of them at a mean-value point, the higher cutoff and finer grids changed none by over 4%. In narrower gaps the spin reaches further, and the errors are larger: for Se⁺ in Si, in PBEsol, 512 sites on a mesh changed the nearest Si's coupling by about 20%, and a weaker one by over a factor of two. Each PAW file was tested on a few small radicals or free ions, against all-electron X2C in PySCF in the same functional, with the coupling's operator by our own code. Each isotope below has VASP's error in a for the worst test with s-like spin, and for the worst with pure p or d spin, whose a comes from polarisation alone, where there was such a test. Those errors are percentages of the all-electron HSE06 value, and a positive one lies on the side away from zero. With p or d spin, much of r²SCAN's and PBEsol's difference from HSE06 in a is this error in the core's treatment, so b and the atoms' spins compare the functionals more fairly. The field gradients weren't tested in that way. Quadrupole couplings of B, Zn, Ga, Ge and In may be somewhat off. Searching 61 defects again, with three times the random moves, found a lower state at 7 of their 183 stable charges (4%).", "definitions": "Couplings are for H = S·A·I, with the state's whole spin S, and include the sign of the isotope's magnetic moment. The isotropic part a is the contact term. The axial part b is half of the dipolar principal value of largest size, so an axial tensor has a + 2b along its axis and a − b across it. At g = 2, 28.0 MHz splits a line by 1 mT. Vzz is the electric field gradient's principal value of largest size, and η is |Vxx − Vyy|/|Vzz|. In the methods other than HSE06, b and Vzz are from the principal values whose axes lie nearest to HSE06's. An atom's spin is the net spin, in electrons, of all the space that is nearer to it than to any other atom, so a vacancy's is shared among its neighbours. The parts by angular momentum are those within its PAW sphere, which misses much of a diffuse orbital and can take in some of a neighbour's. Places are in Å from the defect's middle. They and the axes are in the Cartesian frame of the primitive cell below. A small v is a vacancy.", "notes": ["In the search this charge was never the lowest, at any Fermi level in the gap, so it would be seen only out of equilibrium, as after light or irradiation.", "The quadrupole coupling of Al may be somewhat too small, through its PAW file."], "structure_in_HSE06": {"in_words": "One H lies between the sites, with 3 Al at 1.93 to 1.99 Å and 5 N at 2.10 to 2.29 Å. One Ge lies on a 4-fold site of Al, with 4 N at 1.87 Å. Those two atoms are 2.52 Å apart.", "atoms_as_element_x_y_z_spin": ["H -0.79 -0.47 -0.86 0.55", "Ge 0.79 0.47 0.86 0.00", "N 2.32 1.35 0.26 0.00", "N 0.79 0.46 2.74 0.00", "N 0.80 -1.31 0.28 0.05", "N -0.74 1.36 0.28 0.05", "Al -2.32 -1.33 -1.66 0.00", "Al 0.77 -1.33 -1.69 0.00", "Al -0.77 1.34 -1.68 0.00", "N -2.33 -1.34 0.27 0.07", "N -0.77 -2.26 -2.26 0.06", "N -2.35 0.47 -2.25 0.06", "N 0.81 0.47 -2.26 0.06", "Al -0.79 -2.25 0.86 0.00", "Al -2.35 0.45 0.86 0.00"]}, "spin_on_all_atoms_by_element": {"HSE06": {"Al": 0.07, "Ge": 0.0, "H": 0.55, "N": 0.39}, "DD-PBE0": {"Al": 0.07, "Ge": 0.0, "H": 0.54, "N": 0.39}, "r²SCAN": {"Al": 0.07, "Ge": 0.0, "H": 0.53, "N": 0.4}, "PBEsol": {"Al": 0.1, "Ge": 0.0, "H": 0.49, "N": 0.41}, "PBEsol on the mesh": {"Al": 0.09, "Ge": 0.0, "H": 0.49, "N": 0.42}}, "isotopes": {"¹H": {"I": "1/2", "γ/2π_MHz/T": 42.577, "natural_abundance_percent": 99.9885, "tests_on_radicals": {"with s-like spin": {"all_electron_a_in_HSE06_MHz": 1440, "VASP's_error_percent": {"HSE06": 0, "r²SCAN": 1, "PBEsol": 0}}}}, "⁷³Ge": {"I": "9/2", "γ/2π_MHz/T": -1.49, "Q_barn": -0.19, "natural_abundance_percent": 7.73, "tests_on_radicals": {"with s-like spin": {"all_electron_a_in_HSE06_MHz": -209, "VASP's_error_percent": {"HSE06": -3, "r²SCAN": -4, "PBEsol": 0}}, "with pure p spin": {"all_electron_a_in_HSE06_MHz": -60.2, "VASP's_error_percent": {"HSE06": -12, "r²SCAN": -18, "PBEsol": 1}}, "VASP's_error_in_b_in_HSE06_percent": -1}}, "²⁷Al": {"I": "5/2", "γ/2π_MHz/T": 11.103, "Q_barn": 0.1466, "natural_abundance_percent": 100.0, "tests_on_radicals": {"with s-like spin": {"all_electron_a_in_HSE06_MHz": 640, "VASP's_error_percent": {"HSE06": -1, "r²SCAN": -5, "PBEsol": 0}}, "with pure p spin": {"all_electron_a_in_HSE06_MHz": -118, "VASP's_error_percent": {"HSE06": 4, "r²SCAN": 11, "PBEsol": -4}}, "VASP's_error_in_b_in_HSE06_percent": 0}}, "¹⁴N": {"I": "1", "γ/2π_MHz/T": 3.078, "Q_barn": 0.02044, "natural_abundance_percent": 99.632, "tests_on_radicals": {"with s-like spin": {"all_electron_a_in_HSE06_MHz": 127, "VASP's_error_percent": {"HSE06": 2, "r²SCAN": 13, "PBEsol": 5}}, "with pure p spin": {"all_electron_a_in_HSE06_MHz": 26.2, "VASP's_error_percent": {"HSE06": 6, "r²SCAN": 67, "PBEsol": 22}}, "VASP's_error_in_b_in_HSE06_percent": 3}}}, "about_the_shells": "No symmetry was imposed on the runs. The approximate point group has those of the crystal's operations that keep the nearby atoms within 0.07 Å (0.2 Å in a flexible network, if its bonds match), and the main spins and their couplings within 15%, in HSE06 or on a mesh if one was run. Spins and tensors are averaged over it, since the supercell and its k-point often have less symmetry than the defect. Where they split like nuclei by more than that, the group found is too low. A shell is the nuclei of one element that lie about as far from the defect's middle and whose principal values match within about 5% of the largest, by symmetry or by chance. Its values are their mean, and its place, neighbours and axis are those of one of them. Only the defect's own atoms, those with the most spin and the most strongly coupled are given, and none that lies nearly as close to the defect's image in the next cell. The values are for one frozen structure, whose spin can be gathered on fewer atoms than ESR finds. A real centre that hops or tunnels between like distortions shows their average, and one on another of the host's sites may differ.", "approximate_point_group": "Cs", "shells": [{"nucleus": "¹H", "count": 1, "role": "the defect's own and the one with the most spin in HSE06", "place_Å": "-0.79 -0.47 -0.86", "neighbours": "3 Al at 1.93 to 1.99 Å and 3 N at 2.10 to 2.16 Å", "spin_on_each_atom": {"HSE06": 0.546, "DD-PBE0": 0.544, "r²SCAN": 0.529, "PBEsol": 0.489, "PBEsol on the mesh": 0.487}, "spin_in_its_sphere_in_HSE06": {"s": 0.306, "p": 0.001}, "isotropic_a_MHz": {"HSE06": 1171, "DD-PBE0": 1169, "r²SCAN": 1177, "PBEsol": 1013, "PBEsol on the mesh": 1010}, "axial_b_MHz": {"HSE06": -0.81, "DD-PBE0": -0.81, "r²SCAN": -0.82, "PBEsol": -0.86, "PBEsol on the mesh": -0.89}, "principal_values_in_HSE06_MHz": [1172, 1172, 1169]}, {"nucleus": "⁷³Ge", "count": 1, "role": "the defect's own", "place_Å": "0.79 0.47 0.86", "from_the_nearest_atom_with_the_most_spin_Å": 2.52, "neighbours": "4 N at 1.87 Å", "spin_on_each_atom": {"HSE06": 0.001, "DD-PBE0": 0.001, "r²SCAN": 0.001, "PBEsol": 0.002, "PBEsol on the mesh": 0.002}, "spin_in_its_sphere_in_HSE06": {"s": 0.001, "d": -0.001}, "isotropic_a_MHz": {"HSE06": -3.25, "DD-PBE0": -3.27, "r²SCAN": -3.55, "PBEsol": -3.52, "PBEsol on the mesh": -3.64}, "axial_b_MHz": {"HSE06": -0.27, "DD-PBE0": -0.27, "r²SCAN": -0.27, "PBEsol": -0.27, "PBEsol on the mesh": -0.28}, "principal_values_in_HSE06_MHz": [-3.78, -3.11, -2.85], "axis_of_b_in_HSE06": "0.67 0.39 0.63", "quadrupole_coupling_eQVzz/h_MHz": {"HSE06": -3.61, "DD-PBE0": -3.6, "r²SCAN": -3.68, "PBEsol": -3.24, "PBEsol on the mesh": -3.22}, "η_in_HSE06": 0.68}, {"nucleus": "²⁷Al", "count": 1, "place_Å": "-3.89 -2.24 0.85", "from_the_nearest_atom_with_the_most_spin_Å": 3.96, "neighbours": "4 N at 1.88 to 1.90 Å", "spin_on_each_atom": {"HSE06": 0.012, "DD-PBE0": 0.012, "r²SCAN": 0.013, "PBEsol": 0.013, "PBEsol on the mesh": 0.013}, "spin_in_its_sphere_in_HSE06": {"s": 0.003, "p": 0.006, "d": 0.002}, "isotropic_a_MHz": {"HSE06": 28.2, "DD-PBE0": 28.6, "r²SCAN": 30.7, "PBEsol": 32.2, "PBEsol on the mesh": 25.8}, "axial_b_MHz": {"HSE06": 2.83, "DD-PBE0": 2.84, "r²SCAN": 2.94, "PBEsol": 2.93, "PBEsol on the mesh": 2.99}, "principal_values_in_HSE06_MHz": [33.9, 25.5, 25.4], "axis_of_b_in_HSE06": "0.84 0.48 -0.24", "quadrupole_coupling_eQVzz/h_MHz": {"HSE06": 1.92, "DD-PBE0": 1.92, "r²SCAN": 1.89, "PBEsol": 1.89, "PBEsol on the mesh": 1.85}, "η_in_HSE06": 0.75}, {"nucleus": "¹⁴N", "count": 1, "place_Å": "-2.33 -1.34 0.27", "from_the_nearest_atom_with_the_most_spin_Å": 2.1, "neighbours": "4 Al at 1.89 to 1.93 Å and 1 H at 2.10 Å", "spin_on_each_atom": {"HSE06": 0.068, "DD-PBE0": 0.068, "r²SCAN": 0.071, "PBEsol": 0.069, "PBEsol on the mesh": 0.07}, "spin_in_its_sphere_in_HSE06": {"s": 0.005, "p": 0.047}, "isotropic_a_MHz": {"HSE06": 13.6, "DD-PBE0": 13.5, "r²SCAN": 15.3, "PBEsol": 11.8, "PBEsol on the mesh": 10.7}, "core's_part_of_a_in_HSE06_MHz": -3.38, "axial_b_MHz": {"HSE06": 3.78, "DD-PBE0": 3.78, "r²SCAN": 3.97, "PBEsol": 3.64, "PBEsol on the mesh": 3.74}, "principal_values_in_HSE06_MHz": [21.2, 9.84, 9.82], "axis_of_b_in_HSE06": "0.70 0.40 -0.59", "quadrupole_coupling_eQVzz/h_MHz": {"HSE06": 0.24, "DD-PBE0": 0.24, "r²SCAN": 0.24, "PBEsol": 0.25, "PBEsol on the mesh": 0.25}, "η_in_HSE06": 0.21}, {"nucleus": "²⁷Al", "count": 2, "place_Å": "-0.77 3.19 0.86", "from_the_nearest_atom_with_the_most_spin_Å": 4.04, "neighbours": "4 N at 1.87 to 1.92 Å", "spin_on_each_atom": {"HSE06": 0.008, "DD-PBE0": 0.008, "r²SCAN": 0.008, "PBEsol": 0.009, "PBEsol on the mesh": 0.009}, "spin_in_its_sphere_in_HSE06": {"s": 0.002, "p": 0.004, "d": 0.001}, "isotropic_a_MHz": {"HSE06": 16.6, "DD-PBE0": 16.9, "r²SCAN": 18.0, "PBEsol": 19.4, "PBEsol on the mesh": 15.9}, "axial_b_MHz": {"HSE06": 1.91, "DD-PBE0": 1.92, "r²SCAN": 1.95, "PBEsol": 1.99, "PBEsol on the mesh": 2.0}, "principal_values_in_HSE06_MHz": [20.5, 14.7, 14.7], "axis_of_b_in_HSE06": "-0.05 0.97 0.24", "quadrupole_coupling_eQVzz/h_MHz": {"HSE06": 3.89, "DD-PBE0": 3.89, "r²SCAN": 3.73, "PBEsol": 3.75, "PBEsol on the mesh": 3.72}, "η_in_HSE06": 0.65}, {"nucleus": "¹⁴N", "count": 2, "place_Å": "-2.35 0.47 -2.25", "from_the_nearest_atom_with_the_most_spin_Å": 2.29, "neighbours": "4 Al at 1.88 to 1.90 Å", "spin_on_each_atom": {"HSE06": 0.063, "DD-PBE0": 0.063, "r²SCAN": 0.066, "PBEsol": 0.065, "PBEsol on the mesh": 0.065}, "spin_in_its_sphere_in_HSE06": {"s": 0.004, "p": 0.044}, "isotropic_a_MHz": {"HSE06": 9.05, "DD-PBE0": 8.96, "r²SCAN": 10.5, "PBEsol": 7.42, "PBEsol on the mesh": 6.77}, "core's_part_of_a_in_HSE06_MHz": -3.23, "axial_b_MHz": {"HSE06": 3.55, "DD-PBE0": 3.55, "r²SCAN": 3.75, "PBEsol": 3.45, "PBEsol on the mesh": 3.47}, "principal_values_in_HSE06_MHz": [16.1, 5.53, 5.46], "axis_of_b_in_HSE06": "0.70 -0.41 0.59", "quadrupole_coupling_eQVzz/h_MHz": {"HSE06": 0.11, "DD-PBE0": 0.11, "r²SCAN": 0.1, "PBEsol": 0.12, "PBEsol on the mesh": 0.09}, "η_in_HSE06": 0.53}, {"nucleus": "¹⁴N", "count": 1, "place_Å": "0.81 0.47 -2.26", "from_the_nearest_atom_with_the_most_spin_Å": 2.32, "neighbours": "4 Al at 1.87 to 1.90 Å", "spin_on_each_atom": {"HSE06": 0.055, "DD-PBE0": 0.055, "r²SCAN": 0.057, "PBEsol": 0.057, "PBEsol on the mesh": 0.059}, "spin_in_its_sphere_in_HSE06": {"s": 0.004, "p": 0.038}, "isotropic_a_MHz": {"HSE06": 8.69, "DD-PBE0": 8.62, "r²SCAN": 10.1, "PBEsol": 7.4, "PBEsol on the mesh": 6.59}, "core's_part_of_a_in_HSE06_MHz": -2.79, "axial_b_MHz": {"HSE06": 3.11, "DD-PBE0": 3.11, "r²SCAN": 3.26, "PBEsol": 3.03, "PBEsol on the mesh": 3.14}, "principal_values_in_HSE06_MHz": [14.9, 5.62, 5.55], "axis_of_b_in_HSE06": "0.69 0.40 -0.60", "quadrupole_coupling_eQVzz/h_MHz": {"HSE06": 0.08, "DD-PBE0": 0.08, "r²SCAN": 0.07, "PBEsol": 0.09, "PBEsol on the mesh": 0.07}}, {"nucleus": "²⁷Al", "count": 2, "place_Å": "-0.77 1.34 -1.68", "from_the_nearest_atom_with_the_most_spin_Å": 1.99, "neighbours": "4 N at 1.88 to 1.96 Å and 1 H at 1.99 Å", "spin_on_each_atom": {"HSE06": 0.004, "DD-PBE0": 0.004, "r²SCAN": 0.003, "PBEsol": 0.008, "PBEsol on the mesh": 0.008}, "spin_in_its_sphere_in_HSE06": {"s": -0.002, "p": -0.003, "d": 0.007}, "isotropic_a_MHz": {"HSE06": -13.4, "DD-PBE0": -12.8, "r²SCAN": -10.7, "PBEsol": -1.42, "PBEsol on the mesh": -0.21}, "axial_b_MHz": {"HSE06": 1.26, "DD-PBE0": 1.26, "r²SCAN": 1.05, "PBEsol": 1.45, "PBEsol on the mesh": 1.44}, "principal_values_in_HSE06_MHz": [-14.6, -14.6, -10.8], "axis_of_b_in_HSE06": "-0.04 0.92 -0.40", "quadrupole_coupling_eQVzz/h_MHz": {"HSE06": 6.47, "DD-PBE0": 6.48, "r²SCAN": 6.26, "PBEsol": 6.28, "PBEsol on the mesh": 6.24}, "η_in_HSE06": 0.12}], "agreement_between_methods": {"about": "Each is against HSE06. The overlap is 1 − Σ|s − s′|/Σ(|s| + |s′|) over all atoms, and is 1 where their spins are the same. The counts and the mean are over the shells above that have a principal value of 5 MHz or more in HSE06, and the mean is of the changes' sizes, in the principal value whose axis lies nearest to that of HSE06's largest. DD-PBE0 has nearly HSE06's share of exact exchange in this host, so their agreement is little test.", "DD-PBE0": {"overlap_of_the_atoms'_spins": 1.0, "shells_with_the_same_sign_of_a": "7 of 7", "same_strongest_shell": true, "mean_change_in_the_largest_principal_value_percent": 1}, "r²SCAN": {"overlap_of_the_atoms'_spins": 0.98, "shells_with_the_same_sign_of_a": "7 of 7", "same_strongest_shell": true, "mean_change_in_the_largest_principal_value_percent": 10}, "PBEsol": {"overlap_of_the_atoms'_spins": 0.94, "shells_with_the_same_sign_of_a": "7 of 7", "same_strongest_shell": true, "mean_change_in_the_largest_principal_value_percent": 22}}, "host_crystal": {"space_group": "P6_3mc", "primitive_cell_Å": ["3.1071 0.0000 0.0000", "-1.5536 2.6908 0.0000", "0.0000 0.0000 4.9789"], "supercell_matrix": [[-4, 0, 0], [1, -2, 2], [2, 5, 0]], "nearest_image_Å": 12.4}, "run_times": ["a rough start in PBEsol or PBEsol+U, an HSE06 relaxation, and the couplings in HSE06 and then in the three other methods, and in PBEsol on a mesh, in VASP (161 atoms): 1,954 s on 16 vCPUs (AMD EPYC)."]}